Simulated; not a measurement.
{"formula": "ZrO2", "space_group": "P4_2/nmc", "property": "shifts of the vibrations at Γ with pressure", "method": {"name": "harmonic modes at Γ, from force constants by perturbation theory in r²SCAN, in cells with 2% less and more volume, with the shape and atoms relaxed", "program": "The DFT code, with our own scripts for the modes and their slopes", "known_error": "In our tests on 14 insulators without moments, half of 62 measured slopes, all under 10 cm⁻¹ per GPa, were met within 0.4, and nine in ten within 1.1."}, "notes": ["A Grüneisen parameter is −d ln ν/d ln V, and a slope is that times the frequency over the bulk modulus, both at zero pressure and 0 K.", "In our tests, two codes' Grüneisen parameters differed by up to 0.15 for lines above 170 cm⁻¹, and mostly by up to 0.4 for those from 90 to 150, and none under 90 was compared. For a line near 90 cm⁻¹ that pressure softens fast, they were −5.9 and −4.4.", "Polar modes are taken at their transverse frequencies.", "The remaining notes are on the crystal's structure and ground state.", "The gap in r²SCAN is typically 20 to 30% too narrow, by our tests."], "structure": {"origin_choice": 2, "cell": {"a": 3.601, "c": 5.228}, "sites": [["Zr", "2a", 0.75, 0.25, 0.75], ["O", "4d", 0.25, 0.25, 0.0532]], "relaxed_in": "r²SCAN", "starting_structure": "a calculated one from the Materials Project"}, "values": {"highest_mode_slope_cm-1_per_GPa": 5.0, "highest_mode_gruneisen_parameter": 1.42, "least_gruneisen_parameter_of_modes_from_50_cm-1": -1.71, "modes": [{"frequency_cm-1": 102, "symmetry": "Eu", "allowed_in": "infrared", "gruneisen_parameter": 11.0, "slope_cm-1_per_GPa": 6.2, "kinetic_energy_and_motion": "O 86%"}, {"frequency_cm-1": 136, "symmetry": "Eg", "allowed_in": "Raman", "gruneisen_parameter": 2.8, "slope_cm-1_per_GPa": 2.1, "kinetic_energy_and_motion": "Zr 97%"}, {"frequency_cm-1": 300, "symmetry": "A1g", "allowed_in": "Raman", "gruneisen_parameter": -1.71, "slope_cm-1_per_GPa": -2.8, "kinetic_energy_and_motion": "O 100%"}, {"frequency_cm-1": 301, "symmetry": "B1g", "allowed_in": "Raman", "gruneisen_parameter": 2.67, "slope_cm-1_per_GPa": 4.4, "kinetic_energy_and_motion": "Zr 90%"}, {"frequency_cm-1": 332, "symmetry": "A2u", "allowed_in": "infrared", "gruneisen_parameter": 0.93, "slope_cm-1_per_GPa": 1.7, "kinetic_energy_and_motion": "O 74%, Zr 26%; stretches Zr–O"}, {"frequency_cm-1": 439, "symmetry": "Eu", "allowed_in": "infrared", "gruneisen_parameter": 0.69, "slope_cm-1_per_GPa": 1.7, "kinetic_energy_and_motion": "O 88%; stretches Zr–O"}, {"frequency_cm-1": 440, "symmetry": "Eg", "allowed_in": "Raman", "gruneisen_parameter": 2.04, "slope_cm-1_per_GPa": 5.0, "kinetic_energy_and_motion": "O 98%"}, {"frequency_cm-1": 598, "symmetry": "B1g", "allowed_in": "Raman", "gruneisen_parameter": 0.84, "slope_cm-1_per_GPa": 2.8, "kinetic_energy_and_motion": "O 90%"}, {"frequency_cm-1": 643, "symmetry": "Eg", "allowed_in": "Raman", "gruneisen_parameter": 0.94, "slope_cm-1_per_GPa": 3.3, "kinetic_energy_and_motion": "O 98%; stretches Zr–O"}, {"frequency_cm-1": 647, "symmetry": "B2u", "allowed_in": "neither Raman nor infrared", "gruneisen_parameter": 1.42, "slope_cm-1_per_GPa": 5.0, "kinetic_energy_and_motion": "O 100%"}], "bulk_modulus_GPa": 182, "percent_change_of_axes_for_1_percent_of_volume": {"a": 0.24, "c": 0.51}}, "measured": ["Measured on ZrO2 (phase not stated): bulk modulus 212 GPa.", "Measured on ZrO2 (P21/c): bulk modulus 159 GPa (powder, 298 K, synchrotron X-ray diffraction under hydrostatic pressure).", "Measured on ZrO2 (P21/c): bulk modulus 187 GPa (single crystal, average of single-crystal elastic constants from Brillouin scattering)."], "ground_state": {"method": "r²SCAN", "program": "dft", "energy_above_hull_meV_per_atom": 27, "magnetic_order": "none"}, "notes_on_the_results": {"notes": ["A separate calculation of its harmonic spectrum, by frozen waves, found no imaginary mode at its own wavevectors.", "The remaining notes are on the crystal's structure and ground state.", "The crystal lies 27 meV per atom above another structure of this formula, a measured one (COD 2300296) in space group P2_1/c."]}, "run_times": {"this_property": ["r²SCAN relaxation in a fixed cell, 5 runs (6 atoms, 500 k-points): from 4 s (1 step) to 11 s (4 steps) on 4 vCPUs (AMD EPYC), summing to 39 s.", "r²SCAN DFPT Γ-point phonons with their ground state, 3 runs (6 atoms, 150 k-points): 20 to 29 s each on 4 vCPUs (AMD EPYC), summing to 77 s.", "Together these used 7.7 vCPU-minutes."]}}